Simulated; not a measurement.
{"formula": "Sr2Pt4SbAs3", "space_group": "P-4m2", "property": "Bader charges", "method": {"name": "r²SCAN, with Bader's analysis of the density", "program": "our DFT code", "known_error": "In our tests on over 100 crystals, our DFT code's and VASP's mean charges of an element differed by 0.01 e in the median, and by about 0.3 e at most, in perchlorates, where our DFT code's match a calculation with all the electrons."}, "notes": ["Sites are numbered by element in the order of the structure's list, and are given only where an element's atoms differ by 0.05 e or more.", "A Bader charge is not an oxidation state: in a salt it's usually smaller, and in an alloy it also counts how the atoms share the space.", "Our own script averages the atoms' charges, and gives any maximum of the density on a bond between two like atoms of a non-metal or metalloid to those atoms.", "Electrons between the atoms, as in an electride, count as an atom's unless the density has a maximum there.", "The values leave out spin–orbit coupling."], "values": {"mean_charges_e": {"Sr": 1.45, "Pt": -0.79, "Sb": 0.41, "As": -0.05}, "charges_of_unlike_sites_e": {"Pt1": -0.61, "Pt2": -0.62, "Pt3": -0.96}, "mean_basin_volumes_Å3": {"Sr": 18.1, "Pt": 23.5, "Sb": 21.4, "As": 19.0}}, "structure": {"cell": {"a": 4.539, "c": 10.139}, "sites": [["Sr", "2g", 0, 0.5, 0.2408], ["Pt", "1a", 0, 0, 0], ["Pt", "1b", 0.5, 0.5, 0], ["Pt", "2g", 0, 0.5, 0.6323], ["Sb", "1c", 0.5, 0.5, 0.5], ["As", "1d", 0, 0, 0.5], ["As", "2g", 0, 0.5, 0.8769]], "relaxed_in": "r²SCAN", "starting_structure": "a calculated one from the Alexandria database"}, "ground_state": {"method": "r²SCAN", "program": "our DFT code", "energy_above_hull_meV_per_atom": 103, "magnetic_order": "none"}, "run_times": {"this_property": ["Our DFT code, r²SCAN single point with Bader charges (10 atoms, 432 k-points): 64 s on 4 vCPUs (Intel Xeon)."]}}